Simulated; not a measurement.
{"formula": "Mo15S19", "space_group": "P6_3/m", "property": "orbital make-up of the electronic states", "method": {"name": "r²SCAN, with Löwdin's projections of the states", "program": "our DFT code", "known_error": "In our tests on 61 crystals, our DFT code and VASP agreed within 0.05 eV on a centre and 1 point on a share nine times in ten, but another choice of orbitals often changes a share by 10 to 60% of itself, and typically moves a centre by 0.1 eV, or by 0.3 for an early metal's d and 0.7 for a metal's p."}, "notes": ["Our DFT code projects the states on free atoms' orbitals, made orthogonal by Löwdin's method, and our own script averages over energy, so counts and shares are approximate.", "A shell's centre is the mean energy of the middle 80% of its filled states, over all its element's atoms, and its marks are the means around their 10% and 90% points. Its count includes its share of the bonds, so a formally empty shell has one too.", "Energies are from the Fermi level, and states are counted down to −17 eV. A shell may have gaps between its marks, so its centre is a mean and needn't be a level. Weight in a distant band can pull a mark far out, and the centre too.", "Densities of states are of both spins, and are converged to about 5%, except beside narrow peaks and in dips. Those at the Fermi level are averaged over about 0.1 eV, so beside a steep edge they take in its tail.", "The rest of the states lies in shells that aren't named, such as most elements' outer s, or in no orbital, as between the atoms. Most metals' empty p shells aren't projected on, so their neighbours' counts and shares take in part of that weight."], "caution": "The crystal's structure or ground state is in some doubt; see the notes after the results.", "values": {"filled_shells": {"Mo 4d": {"electrons_per_atom": 5.1, "centre_eV": -2.8, "lower_mark_eV": -7.1, "upper_mark_eV": -0.4}, "S 3p": {"electrons_per_atom": 4.4, "centre_eV": -3.71, "lower_mark_eV": -5.7, "upper_mark_eV": -1.2}}, "states_at_the_fermi_level_per_eV_per_atom": 0.52, "mean_states_per_eV_per_atom_in_ranges_from_the_fermi_level": {"−1.5 to 0 eV": 0.73, "−0.3 to 0 eV": 0.71, "0 to 0.3 eV": 0.4, "0 to 1.5 eV": 0.27}, "shares_at_the_fermi_level_percent": {"Mo 4d": 67, "S 3p": 28, "the rest": 4}, "states_at_the_fermi_level_per_eV_per_atom_of_its_element": {"Mo 4d": 0.8, "S 3p": 0.27}}, "structure": {"cell": {"a": 9.248, "c": 19.111}, "sites": [["Mo", "6h", 0.161, 0.5053, 0.25], ["Mo", "12i", 0.0157, 0.1738, 0.0632], ["Mo", "12i", 0.1733, 0.6814, 0.1302], ["S", "4e", 0, 0, 0.1598], ["S", "4f", "1/3", "2/3", 0.0337], ["S", "6h", 0.0392, 0.6896, 0.25], ["S", "12i", 0.0158, 0.3793, 0.1434], ["S", "12i", 0.0264, 0.3147, 0.5468]], "relaxed_in": "r²SCAN", "starting_structure": "a measured one from the Crystallography Open Database"}, "ground_state": {"method": "r²SCAN", "program": "our DFT code", "energy_above_hull_meV_per_atom": 73, "magnetic_order": "ferromagnetic", "kind_of_order_is_decided_in_this_method": false}, "notes_on_the_results": {"notes": ["Within 1.5 eV of the Fermi level the density of states, per eV and atom and averaged over about 0.1 eV, is highest (0.93) at −0.80 eV. It stays above half of that from −1.38 to +0.03 eV. Unaveraged, it is under 0.002, as in a gap or a very light band, from about +0.98 to +1.18 eV.", "The remaining notes are on the crystal's structure and ground state.", "The magnetic order is undecided, since the lowest states are too close to rank with confidence. DFT often gives a metal weak moments that the real one lacks, so this one's may not be real."]}, "run_times": {"this_property": ["Our DFT code, r²SCAN single point with density of states, 2 runs (68 atoms, 256-point k-mesh for the density of states, spin-polarised): 12 min (75 k-points) and 17 min (147 k-points) on 16 vCPUs (AMD EPYC)."]}}